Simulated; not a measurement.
{"formula": "Y2As", "space_group": "Pnma", "property": "plasma frequency and Fermi velocity", "method": {"name": "r²SCAN+rVV10", "program": "The DFT code and BoltzTraP2 26.3.1", "known_error": "In our tests on 28 metals, its plasma frequencies missed the measured ones by 13% in the median and were mostly too high, most of all in the magnets Fe and FeSn, at 1.7 and 2.6 times the measured."}, "notes": ["BoltzTraP2 interpolated the bands from 132 irreducible k-points. The sums over the Fermi surface are at 300 K, without spin–orbit coupling. The plasma frequency is Drude's, unscreened. All electrons are taken to have one mean free path λ, which isn't calculated. Correlations that make electrons heavier are left out."], "values": {"plasma_frequency_eV": 2.21, "rms_fermi_velocity_1e5_m_per_s": 3.02, "resistivity_times_mean_free_path_1e-16_ohm_m2": 31.1, "lowest_plasma_frequency_eV": 2.19, "highest_plasma_frequency_eV": 2.23, "resistivity_times_mean_free_path_along_best_axis_1e-16_ohm_m2": 29.2, "resistivity_times_mean_free_path_along_worst_axis_1e-16_ohm_m2": 32.7}, "structure": {"cell": {"a": 7.599, "b": 3.933, "c": 10.375}, "sites": [["Y", "4c", 0.0238, 0.25, 0.196], ["Y", "4c", 0.3247, 0.25, 0.9556], ["As", "4c", 0.1815, 0.25, 0.6724]], "relaxed_in": "r²SCAN+rVV10", "starting_structure": "a calculated one from the Alexandria database"}, "ground_state": {"method": "r²SCAN+rVV10", "program": "dft", "energy_above_hull_meV_per_atom": 83, "magnetic_order": "none"}, "notes_on_the_results": {"notes": ["The plasma frequency is 2.23 eV along a, 2.21 along c and 2.19 along b, with a root mean square of 2.21. On their own k-mesh, these sums have 0.53 states per eV and atom at the Fermi level.", "The resistivity times λ is 29.2 × 10⁻¹⁶ Ω m² along a, 31.5 along b and 32.7 along c, with a harmonic mean of 31.1."]}, "run_times": {"this_property": ["r²SCAN+rVV10 single point with band energies, 3 runs (12 atoms, 144 k-points): from 9 s (bands at 56 k-points) to 23 s (bands at 320 k-points) on 16 vCPUs (AMD EPYC), summing to 47 s.", "BoltzTraP2, band interpolation and Boltzmann transport, 2 runs (12 atoms, 10 bands): 3 s (56 irreducible k-points) and 3 s (132 irreducible k-points) on 4 vCPUs (AMD EPYC).", "Together these used 13 vCPU-minutes."]}}